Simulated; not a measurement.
{"material": "amorphous Ta₀.₆Al₀.₄O₁.₈N₀.₂ on GaN", "family": "amorphous insulators on GaN and silicon carbide", "design": {"channel": "GaN", "host": "Ta", "guest": "Al", "share": 0.4, "nitrogen": 0.1}, "what": "one periodic stack of amorphous Ta₀.₆Al₀.₄O₁.₈N₀.₂ and GaN(0001), with two interfaces", "formula": "Al15Ga120Ta23H18N128O77", "method": "Quenched from the melt with the learned potential PET-MAD, and partly relaxed in r²SCAN with the channel's inner planes held. The barriers use this stack's line-up, HSE06 edges for the channel, and dielectric-dependent PBE0 edges for the vibrating glass. The channel is two mirrored halves, whose backs are capped with hydrogen and face each other across a gap.", "check_against_measurements": {"summary": "Barriers for holes were compared with 18 photoemission values from three groups, mostly of simple oxides on GaN. A change of insulator within one group's values was 0.63 eV off, against 1.03 eV for predicting no change, but among the metal oxides alone it was hardly better than predicting no change. Barriers for electrons failed the same check (1.6 eV off, no better than no change), and oxynitrides, the interface's own dipole and the other properties are unchecked.", "properties": {"barrier for holes": {"bar": "missed, with an error in a change of 0.63 eV, where 0.5 was allowed and predicting no change gives 1.03", "least_change_taken_as_resolved": "0.65 eV"}}, "failed": {"barrier for electrons": "an error in a change of 1.63 eV, against a bar of 0.50 and 1.60 for predicting no change"}}, "known_limit": "Against 12 measured cases on GaN and SiC, ten of this method's conduction edges were within about 0.8 eV, as often high as low. MgO's was about 3 eV too low, and that of an oxide of Al and Ti 1.5 eV too high. So a change in the barrier for electrons between insulators was no better than predicting none.", "caveats": ["By our own rule, a cell is partly crystallised if its cations' strongest Bragg peak is over half a perfect crystal's. Glassy ones have 0.15 to 0.4 of it, and some lie between.", "The hybrid's gaps of these glasses can miss those of real films by about 2 eV either way. Silica's is 9.9 eV against a measured 8.9 (Afanas'ev and Stesmans, 2000), and MgO's barriers on GaN are 2.3 eV for holes and 0.1 for electrons, against a measured 1.2 and 2.8 (Supardan and colleagues, 2019)."], "against_photoemission": "This very pair wasn't compared. In the check's Ta₂O₅ on GaN, the insulator's conduction edge over the channel's valence edge is 0.78 eV above one group's measured value, and the barrier for holes is 0.44 eV above one group's measured value. Nitrogen moves the valence edge, and this design may miss by another amount.", "quench_ps": 14.1, "partly_crystallised": false, "strongest_bragg_peak_of_the_cations": 0.224, "barriers_ev": {"electrons": 1.384, "holes": 0.918}, "r2scan_gap_at_one_k_point_ev": 2.284, "largest_force_left_ev_angstrom": 0.305, "structure_from_learned_potential": {"lattice_angstrom": [[9.567, 5.524, 0.0], [-9.567, 5.524, 0.0], [0.0, 0.0, 46.041]], "sites_fractional": [["Ga", 0.0024, 0.5038, 0.611], ["Ga", 0.1649, 0.8349, 0.6088], ["Ga", 0.9986, 0.9978, 0.6091], ["Ga", 0.1673, 0.3301, 0.6074], ["Ga", 0.331, 0.6585, 0.6109], ["Ga", 0.335, 0.1664, 0.607], ["Ga", 0.5015, 0.4983, 0.6063], ["Ga", 0.6712, 0.8347, 0.6087], ["Ga", 0.497, 0.9966, 0.6116], ["Ga", 0.6686, 0.3372, 0.6084], ["Ga", 0.8302, 0.6662, 0.6113], ["Ga", 0.8361, 0.1668, 0.6071], ["N", 0.1696, 0.6685, 0.5967], ["N", 0.3349, 0.9989, 0.5954], ["N", 0.1662, 0.1628, 0.5946], ["N", 0.3329, 0.4978, 0.5948], ["N", 0.4973, 0.8301, 0.598], ["N", 0.5009, 0.3315, 0.5932], ["N", 0.6657, 0.667, 0.5946], ["N", 0.8355, 0.0003, 0.594], ["N", 0.6649, 0.164, 0.5968], ["N", 0.8372, 0.5021, 0.5962], ["N", 0.9959, 0.8306, 0.5956], ["N", 0.0041, 0.3395, 0.5954], ["Ga", 0.167, 0.6666, 0.5537], ["Ga", 0.3339, 0.9996, 0.5529], ["Ga", 0.1662, 0.1656, 0.5524], ["Ga", 0.3334, 0.5001, 0.5526], ["Ga", 0.4994, 0.8329, 0.554], ["Ga", 0.5002, 0.333, 0.5518], ["Ga", 0.6674, 0.6671, 0.5527], ["Ga", 0.834, 0.9997, 0.5524], ["Ga", 0.6657, 0.166, 0.5535], ["Ga", 0.8344, 0.501, 0.5535], ["Ga", 0.9988, 0.8327, 0.5533], ["Ga", 0.0008, 0.3351, 0.5529], ["N", 0.0, 0.5, 0.5391], ["N", 0.1667, 0.8333, 0.5391], ["N", 0.0, 0.0, 0.5391], ["N", 0.1667, 0.3333, 0.5391], ["N", 0.3333, 0.6667, 0.5391], ["N", 0.3333, 0.1667, 0.5391], ["N", 0.5, 0.5, 0.5391], ["N", 0.6667, 0.8333, 0.5391], ["N", 0.5, 0.0, 0.5391], ["N", 0.6667, 0.3333, 0.5391], ["N", 0.8333, 0.6667, 0.5391], ["N", 0.8333, 0.1667, 0.5391], ["Ga", 0.0, 0.5, 0.4966], ["Ga", 0.1667, 0.8333, 0.4966], ["Ga", 0.0, 0.0, 0.4966], ["Ga", 0.1667, 0.3333, 0.4966], ["Ga", 0.3333, 0.6667, 0.4966], ["Ga", 0.3333, 0.1667, 0.4966], ["Ga", 0.5, 0.5, 0.4966], ["Ga", 0.6667, 0.8333, 0.4966], ["Ga", 0.5, 0.0, 0.4966], ["Ga", 0.6667, 0.3333, 0.4966], ["Ga", 0.8333, 0.6667, 0.4966], ["Ga", 0.8333, 0.1667, 0.4966], ["N", 0.1667, 0.6667, 0.4827], ["N", 0.3333, 1.0, 0.4827], ["N", 0.1667, 0.1667, 0.4827], ["N", 0.3333, 0.5, 0.4827], ["N", 0.5, 0.8333, 0.4827], ["N", 0.5, 0.3333, 0.4827], ["N", 0.6667, 0.6667, 0.4827], ["N", 0.8333, 1.0, 0.4827], ["N", 0.6667, 0.1667, 0.4827], ["N", 0.8333, 0.5, 0.4827], ["N", 0.0, 0.8333, 0.4827], ["N", 1.0, 0.3333, 0.4827], ["Ga", 0.1667, 0.6667, 0.4402], ["Ga", 0.3333, 1.0, 0.4402], ["Ga", 0.1667, 0.1667, 0.4402], ["Ga", 0.3333, 0.5, 0.4402], ["Ga", 0.5, 0.8333, 0.4402], ["Ga", 0.5, 0.3333, 0.4402], ["Ga", 0.6667, 0.6667, 0.4402], ["Ga", 0.8333, 1.0, 0.4402], ["Ga", 0.6667, 0.1667, 0.4402], ["Ga", 0.8333, 0.5, 0.4402], ["Ga", 0.0, 0.8333, 0.4402], ["Ga", 1.0, 0.3333, 0.4402], ["N", 0.0, 0.5, 0.4263], ["N", 0.1667, 0.8333, 0.4263], ["N", 0.0, 0.0, 0.4263], ["N", 0.1667, 0.3333, 0.4263], ["N", 0.3333, 0.6667, 0.4263], ["N", 0.3333, 0.1667, 0.4263], ["N", 0.5, 0.5, 0.4263], ["N", 0.6667, 0.8333, 0.4263], ["N", 0.5, 0.0, 0.4263], ["N", 0.6667, 0.3333, 0.4263], ["N", 0.8333, 0.6667, 0.4263], ["N", 0.8333, 0.1667, 0.4263], ["Ga", 0.0, 0.5, 0.3838], ["Ga", 0.1667, 0.8333, 0.3838], ["Ga", 0.0, 0.0, 0.3838], ["Ga", 0.1667, 0.3333, 0.3838], ["Ga", 0.3333, 0.6667, 0.3838], ["Ga", 0.3333, 0.1667, 0.3838], ["Ga", 0.5, 0.5, 0.3838], ["Ga", 0.6667, 0.8333, 0.3838], ["Ga", 0.5, 0.0, 0.3838], ["Ga", 0.6667, 0.3333, 0.3838], ["Ga", 0.8333, 0.6667, 0.3838], ["Ga", 0.8333, 0.1667, 0.3838], ["N", 0.1667, 0.6667, 0.3699], ["N", 0.3333, 1.0, 0.3699], ["N", 0.1667, 0.1667, 0.3699], ["N", 0.3333, 0.5, 0.3699], ["N", 0.5, 0.8333, 0.3699], ["N", 0.5, 0.3333, 0.3699], ["N", 0.6667, 0.6667, 0.3699], ["N", 0.8333, 1.0, 0.3699], ["N", 0.6667, 0.1667, 0.3699], ["N", 0.8333, 0.5, 0.3699], ["N", 0.0, 0.8333, 0.3699], ["N", 1.0, 0.3333, 0.3699], ["H", 0.3333, 1.0, 0.3477], ["H", 0.1667, 0.1667, 0.3477], ["H", 0.3333, 0.5, 0.3477], ["H", 0.5, 0.8333, 0.3477], ["H", 0.6667, 0.6667, 0.3477], ["H", 0.6667, 0.1667, 0.3477], ["H", 0.8333, 0.5, 0.3477], ["H", 0.0, 0.8333, 0.3477], ["H", 1.0, 0.3333, 0.3477], ["Ga", 0.9972, 0.4998, 0.9985], ["Ga", 0.163, 0.8325, 0.0009], ["Ga", 0.9903, 0.9981, 0.9977], ["Ga", 0.1707, 0.3349, 0.998], ["Ga", 0.3324, 0.6691, 0.0024], ["Ga", 0.327, 0.1641, 0.9995], ["Ga", 0.5011, 0.5021, 0.0047], ["Ga", 0.6633, 0.83, 0.001], ["Ga", 0.4992, 0.0008, 0.9998], ["Ga", 0.6655, 0.3373, 0.9999], ["Ga", 0.8324, 0.6663, 0.0007], ["Ga", 0.8308, 0.1682, 0.9987], ["N", 0.1634, 0.6647, 0.0141], ["N", 0.3306, 0.9999, 0.0134], ["N", 0.1589, 0.1634, 0.0126], ["N", 0.3312, 0.5005, 0.0151], ["N", 0.4993, 0.8339, 0.0153], ["N", 0.4954, 0.3291, 0.0141], ["N", 0.6688, 0.6687, 0.016], ["N", 0.8283, 0.0014, 0.0135], ["N", 0.6662, 0.1707, 0.0132], ["N", 0.8329, 0.5003, 0.0146], ["N", 0.9972, 0.8373, 0.0138], ["N", 0.0021, 0.3345, 0.0121], ["Ga", 0.1657, 0.6659, 0.0564], ["Ga", 0.3333, 0.0, 0.056], ["Ga", 0.165, 0.166, 0.0555], ["Ga", 0.332, 0.4996, 0.057], ["Ga", 0.5004, 0.8336, 0.0569], ["Ga", 0.4996, 0.3317, 0.0566], ["Ga", 0.6679, 0.6679, 0.0574], ["Ga", 0.8332, 0.0006, 0.0559], ["Ga", 0.6671, 0.1673, 0.0558], ["Ga", 0.8336, 0.5001, 0.0564], ["Ga", 0.9995, 0.8345, 0.0561], ["Ga", 0.0007, 0.3338, 0.0552], ["N", 0.0, 0.5, 0.0703], ["N", 0.1667, 0.8333, 0.0703], ["N", 0.0, 0.0, 0.0703], ["N", 0.1667, 0.3333, 0.0703], ["N", 0.3333, 0.6667, 0.0703], ["N", 0.3333, 0.1667, 0.0703], ["N", 0.5, 0.5, 0.0703], ["N", 0.6667, 0.8333, 0.0703], ["N", 0.5, 0.0, 0.0703], ["N", 0.6667, 0.3333, 0.0703], ["N", 0.8333, 0.6667, 0.0703], ["N", 0.8333, 0.1667, 0.0703], ["Ga", 0.0, 0.5, 0.1128], ["Ga", 0.1667, 0.8333, 0.1128], ["Ga", 0.0, 0.0, 0.1128], ["Ga", 0.1667, 0.3333, 0.1128], ["Ga", 0.3333, 0.6667, 0.1128], ["Ga", 0.3333, 0.1667, 0.1128], ["Ga", 0.5, 0.5, 0.1128], ["Ga", 0.6667, 0.8333, 0.1128], ["Ga", 0.5, 0.0, 0.1128], ["Ga", 0.6667, 0.3333, 0.1128], ["Ga", 0.8333, 0.6667, 0.1128], ["Ga", 0.8333, 0.1667, 0.1128], ["N", 0.1667, 0.6667, 0.1267], ["N", 0.3333, 1.0, 0.1267], ["N", 0.1667, 0.1667, 0.1267], ["N", 0.3333, 0.5, 0.1267], ["N", 0.5, 0.8333, 0.1267], ["N", 0.5, 0.3333, 0.1267], ["N", 0.6667, 0.6667, 0.1267], ["N", 0.8333, 1.0, 0.1267], ["N", 0.6667, 0.1667, 0.1267], ["N", 0.8333, 0.5, 0.1267], ["N", 0.0, 0.8333, 0.1267], ["N", 1.0, 0.3333, 0.1267], ["Ga", 0.1667, 0.6667, 0.1692], ["Ga", 0.3333, 1.0, 0.1692], ["Ga", 0.1667, 0.1667, 0.1692], ["Ga", 0.3333, 0.5, 0.1692], ["Ga", 0.5, 0.8333, 0.1692], ["Ga", 0.5, 0.3333, 0.1692], ["Ga", 0.6667, 0.6667, 0.1692], ["Ga", 0.8333, 1.0, 0.1692], ["Ga", 0.6667, 0.1667, 0.1692], ["Ga", 0.8333, 0.5, 0.1692], ["Ga", 0.0, 0.8333, 0.1692], ["Ga", 1.0, 0.3333, 0.1692], ["N", 0.0, 0.5, 0.1831], ["N", 0.1667, 0.8333, 0.1831], ["N", 0.0, 0.0, 0.1831], ["N", 0.1667, 0.3333, 0.1831], ["N", 0.3333, 0.6667, 0.1831], ["N", 0.3333, 0.1667, 0.1831], ["N", 0.5, 0.5, 0.1831], ["N", 0.6667, 0.8333, 0.1831], ["N", 0.5, 0.0, 0.1831], ["N", 0.6667, 0.3333, 0.1831], ["N", 0.8333, 0.6667, 0.1831], ["N", 0.8333, 0.1667, 0.1831], ["Ga", 0.0, 0.5, 0.2256], ["Ga", 0.1667, 0.8333, 0.2256], ["Ga", 0.0, 0.0, 0.2256], ["Ga", 0.1667, 0.3333, 0.2256], ["Ga", 0.3333, 0.6667, 0.2256], ["Ga", 0.3333, 0.1667, 0.2256], ["Ga", 0.5, 0.5, 0.2256], ["Ga", 0.6667, 0.8333, 0.2256], ["Ga", 0.5, 0.0, 0.2256], ["Ga", 0.6667, 0.3333, 0.2256], ["Ga", 0.8333, 0.6667, 0.2256], ["Ga", 0.8333, 0.1667, 0.2256], ["N", 0.1667, 0.6667, 0.2395], ["N", 0.3333, 1.0, 0.2395], ["N", 0.1667, 0.1667, 0.2395], ["N", 0.3333, 0.5, 0.2395], ["N", 0.5, 0.8333, 0.2395], ["N", 0.5, 0.3333, 0.2395], ["N", 0.6667, 0.6667, 0.2395], ["N", 0.8333, 1.0, 0.2395], ["N", 0.6667, 0.1667, 0.2395], ["N", 0.8333, 0.5, 0.2395], ["N", 0.0, 0.8333, 0.2395], ["N", 1.0, 0.3333, 0.2395], ["H", 0.3333, 1.0, 0.2617], ["H", 0.1667, 0.1667, 0.2617], ["H", 0.3333, 0.5, 0.2617], ["H", 0.5, 0.8333, 0.2617], ["H", 0.6667, 0.6667, 0.2617], ["H", 0.6667, 0.1667, 0.2617], ["H", 0.8333, 0.5, 0.2617], ["H", 0.0, 0.8333, 0.2617], ["H", 1.0, 0.3333, 0.2617], ["O", 0.9678, 0.4962, 0.9585], ["O", 0.7728, 0.206, 0.8248], ["Ta", 0.0593, 0.2983, 0.8793], ["O", 0.7446, 0.1838, 0.7398], ["N", 0.2867, 0.0204, 0.7015], ["Ta", 0.4245, 0.9441, 0.6972], ["Ta", 0.3328, 0.3222, 0.8326], ["O", 0.0866, 0.1805, 0.9161], ["O", 0.0152, 0.014, 0.65], ["O", 0.461, 0.3813, 0.9173], ["Ta", 0.8111, 0.8036, 0.9351], ["N", 0.0951, 0.0966, 0.7009], ["O", 0.6338, 0.3617, 0.7571], ["O", 0.8812, 0.4024, 0.7105], ["Ta", 0.0092, 0.1746, 0.6719], ["Ta", 0.9397, 0.3887, 0.8108], ["Al", 0.3199, 0.4435, 0.7724], ["Al", 0.652, 0.5239, 0.6673], ["O", 0.16, 0.719, 0.9094], ["O", 0.7042, 0.8669, 0.6474], ["O", 0.1417, 0.5422, 0.7239], ["O", 0.8979, 0.2468, 0.9078], ["O", 0.6732, 0.3659, 0.9593], ["O", 0.2253, 0.3599, 0.959], ["O", 0.8091, 0.4561, 0.8055], ["O", 0.4784, 0.7056, 0.8151], ["Al", 0.5198, 0.5521, 0.8926], ["O", 0.0984, 0.3635, 0.692], ["Ta", 0.0006, 0.6723, 0.9344], ["O", 0.5054, 0.5427, 0.7699], ["O", 0.451, 0.967, 0.7392], ["O", 0.3549, 0.1829, 0.6484], ["Ta", 0.6899, 0.3255, 0.7219], ["O", 0.3037, 0.6022, 0.6512], ["Ta", 0.1133, 0.94, 0.6789], ["N", 0.8054, 0.8718, 0.7193], ["O", 0.6686, 0.6241, 0.9155], ["O", 0.389, 0.5638, 0.9123], ["O", 0.8882, 0.1785, 0.6448], ["O", 0.5407, 0.2281, 0.8579], ["O", 0.9879, 0.7899, 0.7013], ["Al", 0.2881, 0.6013, 0.821], ["O", 0.3191, 0.6119, 0.7679], ["Ta", 0.2831, 0.6583, 0.8966], ["Al", 0.5113, 0.1877, 0.6616], ["Al", 0.506, 0.8359, 0.9484], ["O", 0.9519, 0.1279, 0.8613], ["O", 0.6766, 0.9837, 0.8511], ["O", 0.119, 0.789, 0.9628], ["O", 0.2788, 0.7614, 0.6909], ["Ta", 0.8027, 0.3249, 0.9312], ["O", 0.9576, 0.8039, 0.9141], ["O", 0.7738, 0.9501, 0.9118], ["O", 0.626, 0.8705, 0.7645], ["Ta", 0.969, 0.3159, 0.7298], ["O", 0.1423, 0.4745, 0.9024], ["O", 0.6328, 0.2108, 0.9137], ["O", 0.6781, 0.4549, 0.6995], ["O", 0.233, 0.3029, 0.8695], ["Al", 0.6341, 0.4951, 0.9438], ["O", 0.9925, 0.2393, 0.8053], ["N", 0.4741, 0.0353, 0.8059], ["O", 0.4799, 0.9891, 0.874], ["O", 0.7693, 0.6517, 0.7613], ["Ta", 0.167, 0.5637, 0.6785], ["Ta", 0.2593, 0.1756, 0.7233], ["Al", 0.5765, 0.6558, 0.8385], ["Ta", 0.2778, 0.2198, 0.9248], ["O", 0.6933, 0.6373, 0.8165], ["O", 0.8403, 0.1868, 0.9583], ["N", 0.8176, 0.6631, 0.96], ["O", 0.3182, 0.1178, 0.7587], ["O", 0.6487, 0.8136, 0.9604], ["O", 0.5102, 0.515, 0.9649], ["O", 0.0258, 0.9488, 0.7628], ["Ta", 0.7359, 0.998, 0.7358], ["O", 0.4859, 0.4863, 0.8564], ["O", 0.8565, 0.4942, 0.9123], ["O", 0.3588, 0.6706, 0.9617], ["O", 0.5035, 0.9784, 0.9615], ["O", 0.4917, 0.4692, 0.646], ["O", 0.1863, 0.3043, 0.6477], ["Ta", 0.029, 0.1023, 0.7876], ["O", 0.375, 0.3239, 0.6991], ["N", 0.59, 0.9108, 0.7027], ["O", 0.212, 0.289, 0.7525], ["O", 0.5571, 0.1719, 0.6979], ["Al", 0.3457, 0.3311, 0.6619], ["O", 0.5993, 0.7296, 0.8729], ["Ta", 0.6751, 0.8098, 0.686], ["O", 0.5838, 0.6224, 0.6888], ["Al", 0.4818, 0.1325, 0.8918], ["O", 0.0188, 0.3962, 0.8497], ["O", 0.8741, 0.9768, 0.8082], ["O", 0.0098, 0.6769, 0.7488], ["Al", 0.9075, 0.1087, 0.9314], ["O", 0.4933, 0.3552, 0.8081], ["O", 0.1555, 0.8594, 0.6478], ["Al", 0.5079, 0.7033, 0.777], ["Ta", 0.5775, 0.097, 0.84], ["O", 0.0296, 0.5303, 0.6523], ["O", 0.2988, 0.1541, 0.9596], ["O", 0.8755, 0.1437, 0.7014], ["Al", 0.6274, 0.8936, 0.8855], ["O", 0.3179, 0.1077, 0.9018], ["O", 0.7961, 0.6545, 0.6496], ["O", 0.189, 0.152, 0.8119], ["O", 0.2946, 0.6577, 0.8573], ["Al", 0.3657, 0.5209, 0.9495], ["Ta", 0.3667, 0.988, 0.7724], ["Ta", 0.1254, 0.6097, 0.7618], ["O", 0.4802, 0.0159, 0.6531], ["Al", 0.8391, 0.0826, 0.8324], ["O", 0.6467, 0.3425, 0.6479], ["Ta", 0.662, 0.4947, 0.7903], ["Ta", 0.9148, 0.7889, 0.7406], ["N", 0.2824, 0.4329, 0.8124], ["O", 0.4767, 0.8204, 0.9106], ["O", 0.1235, 0.5747, 0.807], ["O", 0.2312, 0.8054, 0.7778], ["O", 0.9324, 0.1321, 0.7528], ["O", 0.9355, 0.9838, 0.9572], ["N", 0.9833, 0.4073, 0.7674]]}, "structure_after_r2scan": {"lattice_angstrom": [[9.567, 5.524, 0.0], [-9.567, 5.524, 0.0], [0.0, 0.0, 46.041]], "sites_fractional": [["Ga", 0.0034, 0.5045, 0.612], ["Ga", 0.1667, 0.8336, 0.608], ["Ga", 0.9993, 0.9969, 0.6092], ["Ga", 0.1699, 0.3317, 0.6054], ["Ga", 0.3321, 0.6597, 0.6101], ["Ga", 0.3347, 0.1635, 0.6059], ["Ga", 0.4995, 0.4974, 0.6077], ["Ga", 0.6689, 0.8339, 0.6086], ["Ga", 0.5001, 0.9987, 0.6124], ["Ga", 0.6643, 0.3341, 0.6108], ["Ga", 0.8247, 0.6661, 0.6145], ["Ga", 0.8376, 0.1677, 0.6076], ["N", 0.1687, 0.6667, 0.5962], ["N", 0.337, 0.9976, 0.5948], ["N", 0.1653, 0.1604, 0.5937], ["N", 0.3349, 0.4998, 0.594], ["N", 0.4974, 0.8316, 0.5975], ["N", 0.5007, 0.3315, 0.5936], ["N", 0.6652, 0.6655, 0.5953], ["N", 0.836, 0.0005, 0.5944], ["N", 0.667, 0.1663, 0.5972], ["N", 0.8346, 0.5027, 0.5986], ["N", 0.9933, 0.8271, 0.5968], ["N", 0.0041, 0.34, 0.5953], ["Ga", 0.1669, 0.6661, 0.5535], ["Ga", 0.3345, 0.9994, 0.5528], ["Ga", 0.1661, 0.165, 0.552], ["Ga", 0.3345, 0.5009, 0.5522], ["Ga", 0.4994, 0.8335, 0.554], ["Ga", 0.5007, 0.3335, 0.5523], ["Ga", 0.6674, 0.6666, 0.5533], ["Ga", 0.8342, 1.0, 0.5526], ["Ga", 0.6658, 0.1666, 0.5539], ["Ga", 0.8338, 0.5012, 0.5547], ["Ga", 0.9977, 0.8317, 0.5538], ["Ga", 0.0005, 0.3353, 0.5529], ["N", 0.0, 0.5, 0.5391], ["N", 0.1667, 0.8333, 0.5391], ["N", 0.0, 0.0, 0.5391], ["N", 0.1667, 0.3333, 0.5391], ["N", 0.3333, 0.6667, 0.5391], ["N", 0.3333, 0.1667, 0.5391], ["N", 0.5, 0.5, 0.5391], ["N", 0.6667, 0.8333, 0.5391], ["N", 0.5, 0.0, 0.5391], ["N", 0.6667, 0.3333, 0.5391], ["N", 0.8333, 0.6667, 0.5391], ["N", 0.8333, 0.1667, 0.5391], ["Ga", 0.0, 0.5, 0.4966], ["Ga", 0.1667, 0.8333, 0.4966], ["Ga", 0.0, 0.0, 0.4966], ["Ga", 0.1667, 0.3333, 0.4966], ["Ga", 0.3333, 0.6667, 0.4966], ["Ga", 0.3333, 0.1667, 0.4966], ["Ga", 0.5, 0.5, 0.4966], ["Ga", 0.6667, 0.8333, 0.4966], ["Ga", 0.5, 0.0, 0.4966], ["Ga", 0.6667, 0.3333, 0.4966], ["Ga", 0.8333, 0.6667, 0.4966], ["Ga", 0.8333, 0.1667, 0.4966], ["N", 0.1667, 0.6667, 0.4827], ["N", 0.3333, 1.0, 0.4827], ["N", 0.1667, 0.1667, 0.4827], ["N", 0.3333, 0.5, 0.4827], ["N", 0.5, 0.8333, 0.4827], ["N", 0.5, 0.3333, 0.4827], ["N", 0.6667, 0.6667, 0.4827], ["N", 0.8333, 1.0, 0.4827], ["N", 0.6667, 0.1667, 0.4827], ["N", 0.8333, 0.5, 0.4827], ["N", 0.0, 0.8333, 0.4827], ["N", 1.0, 0.3333, 0.4827], ["Ga", 0.1667, 0.6667, 0.4402], ["Ga", 0.3333, 1.0, 0.4402], ["Ga", 0.1667, 0.1667, 0.4402], ["Ga", 0.3333, 0.5, 0.4402], ["Ga", 0.5, 0.8333, 0.4402], ["Ga", 0.5, 0.3333, 0.4402], ["Ga", 0.6667, 0.6667, 0.4402], ["Ga", 0.8333, 1.0, 0.4402], ["Ga", 0.6667, 0.1667, 0.4402], ["Ga", 0.8333, 0.5, 0.4402], ["Ga", 0.0, 0.8333, 0.4402], ["Ga", 1.0, 0.3333, 0.4402], ["N", 0.0, 0.5, 0.4263], ["N", 0.1667, 0.8333, 0.4263], ["N", 0.0, 0.0, 0.4263], ["N", 0.1667, 0.3333, 0.4263], ["N", 0.3333, 0.6667, 0.4263], ["N", 0.3333, 0.1667, 0.4263], ["N", 0.5, 0.5, 0.4263], ["N", 0.6667, 0.8333, 0.4263], ["N", 0.5, 0.0, 0.4263], ["N", 0.6667, 0.3333, 0.4263], ["N", 0.8333, 0.6667, 0.4263], ["N", 0.8333, 0.1667, 0.4263], ["Ga", 0.0, 0.5, 0.3838], ["Ga", 0.1667, 0.8333, 0.3838], ["Ga", 0.0, 0.0, 0.3838], ["Ga", 0.1667, 0.3333, 0.3838], ["Ga", 0.3333, 0.6667, 0.3838], ["Ga", 0.3333, 0.1667, 0.3838], ["Ga", 0.5, 0.5, 0.3838], ["Ga", 0.6667, 0.8333, 0.3838], ["Ga", 0.5, 0.0, 0.3838], ["Ga", 0.6667, 0.3333, 0.3838], ["Ga", 0.8333, 0.6667, 0.3838], ["Ga", 0.8333, 0.1667, 0.3838], ["N", 0.1667, 0.6667, 0.3699], ["N", 0.3333, 1.0, 0.3699], ["N", 0.1667, 0.1667, 0.3699], ["N", 0.3333, 0.5, 0.3699], ["N", 0.5, 0.8333, 0.3699], ["N", 0.5, 0.3333, 0.3699], ["N", 0.6667, 0.6667, 0.3699], ["N", 0.8333, 1.0, 0.3699], ["N", 0.6667, 0.1667, 0.3699], ["N", 0.8333, 0.5, 0.3699], ["N", 0.0, 0.8333, 0.3699], ["N", 1.0, 0.3333, 0.3699], ["H", 0.3333, 1.0, 0.3477], ["H", 0.1667, 0.1667, 0.3477], ["H", 0.3333, 0.5, 0.3477], ["H", 0.5, 0.8333, 0.3477], ["H", 0.6667, 0.6667, 0.3477], ["H", 0.6667, 0.1667, 0.3477], ["H", 0.8333, 0.5, 0.3477], ["H", 0.0, 0.8333, 0.3477], ["H", 1.0, 0.3333, 0.3477], ["Ga", 0.999, 0.5014, 0.9987], ["Ga", 0.165, 0.8334, 0.0008], ["Ga", 0.9924, 0.9991, 0.9976], ["Ga", 0.172, 0.3356, 0.9981], ["Ga", 0.3342, 0.6687, 0.0022], ["Ga", 0.3295, 0.1652, 0.9997], ["Ga", 0.5031, 0.5026, 0.0043], ["Ga", 0.6653, 0.8306, 0.0009], ["Ga", 0.501, 0.0011, 0.9993], ["Ga", 0.6681, 0.3382, 0.9997], ["Ga", 0.8344, 0.6679, 0.0002], ["Ga", 0.8334, 0.1694, 0.9986], ["N", 0.1657, 0.6659, 0.0139], ["N", 0.3329, 0.0005, 0.0133], ["N", 0.161, 0.1641, 0.0125], ["N", 0.3335, 0.5009, 0.0151], ["N", 0.501, 0.8342, 0.0151], ["N", 0.4979, 0.3301, 0.014], ["N", 0.6703, 0.6692, 0.0158], ["N", 0.8305, 0.0021, 0.0133], ["N", 0.668, 0.1711, 0.0129], ["N", 0.8349, 0.5019, 0.0145], ["N", 0.9992, 0.8384, 0.0136], ["N", 0.0037, 0.3358, 0.0123], ["Ga", 0.1659, 0.666, 0.0563], ["Ga", 0.3336, 0.0001, 0.0559], ["Ga", 0.1651, 0.1661, 0.0555], ["Ga", 0.3324, 0.4997, 0.057], ["Ga", 0.5005, 0.8337, 0.0567], ["Ga", 0.4999, 0.3319, 0.0565], ["Ga", 0.6681, 0.668, 0.0573], ["Ga", 0.8333, 0.0007, 0.0558], ["Ga", 0.6672, 0.1674, 0.0557], ["Ga", 0.8338, 0.5004, 0.0563], ["Ga", 0.9995, 0.8346, 0.056], ["Ga", 0.0009, 0.334, 0.0553], ["N", 0.0, 0.5, 0.0703], ["N", 0.1667, 0.8333, 0.0703], ["N", 0.0, 0.0, 0.0703], ["N", 0.1667, 0.3333, 0.0703], ["N", 0.3333, 0.6667, 0.0703], ["N", 0.3333, 0.1667, 0.0703], ["N", 0.5, 0.5, 0.0703], ["N", 0.6667, 0.8333, 0.0703], ["N", 0.5, 0.0, 0.0703], ["N", 0.6667, 0.3333, 0.0703], ["N", 0.8333, 0.6667, 0.0703], ["N", 0.8333, 0.1667, 0.0703], ["Ga", 0.0, 0.5, 0.1128], ["Ga", 0.1667, 0.8333, 0.1128], ["Ga", 0.0, 0.0, 0.1128], ["Ga", 0.1667, 0.3333, 0.1128], ["Ga", 0.3333, 0.6667, 0.1128], ["Ga", 0.3333, 0.1667, 0.1128], ["Ga", 0.5, 0.5, 0.1128], ["Ga", 0.6667, 0.8333, 0.1128], ["Ga", 0.5, 0.0, 0.1128], ["Ga", 0.6667, 0.3333, 0.1128], ["Ga", 0.8333, 0.6667, 0.1128], ["Ga", 0.8333, 0.1667, 0.1128], ["N", 0.1667, 0.6667, 0.1267], ["N", 0.3333, 1.0, 0.1267], ["N", 0.1667, 0.1667, 0.1267], ["N", 0.3333, 0.5, 0.1267], ["N", 0.5, 0.8333, 0.1267], ["N", 0.5, 0.3333, 0.1267], ["N", 0.6667, 0.6667, 0.1267], ["N", 0.8333, 1.0, 0.1267], ["N", 0.6667, 0.1667, 0.1267], ["N", 0.8333, 0.5, 0.1267], ["N", 0.0, 0.8333, 0.1267], ["N", 1.0, 0.3333, 0.1267], ["Ga", 0.1667, 0.6667, 0.1692], ["Ga", 0.3333, 1.0, 0.1692], ["Ga", 0.1667, 0.1667, 0.1692], ["Ga", 0.3333, 0.5, 0.1692], ["Ga", 0.5, 0.8333, 0.1692], ["Ga", 0.5, 0.3333, 0.1692], ["Ga", 0.6667, 0.6667, 0.1692], ["Ga", 0.8333, 1.0, 0.1692], ["Ga", 0.6667, 0.1667, 0.1692], ["Ga", 0.8333, 0.5, 0.1692], ["Ga", 0.0, 0.8333, 0.1692], ["Ga", 1.0, 0.3333, 0.1692], ["N", 0.0, 0.5, 0.1831], ["N", 0.1667, 0.8333, 0.1831], ["N", 0.0, 0.0, 0.1831], ["N", 0.1667, 0.3333, 0.1831], ["N", 0.3333, 0.6667, 0.1831], ["N", 0.3333, 0.1667, 0.1831], ["N", 0.5, 0.5, 0.1831], ["N", 0.6667, 0.8333, 0.1831], ["N", 0.5, 0.0, 0.1831], ["N", 0.6667, 0.3333, 0.1831], ["N", 0.8333, 0.6667, 0.1831], ["N", 0.8333, 0.1667, 0.1831], ["Ga", 0.0, 0.5, 0.2256], ["Ga", 0.1667, 0.8333, 0.2256], ["Ga", 0.0, 0.0, 0.2256], ["Ga", 0.1667, 0.3333, 0.2256], ["Ga", 0.3333, 0.6667, 0.2256], ["Ga", 0.3333, 0.1667, 0.2256], ["Ga", 0.5, 0.5, 0.2256], ["Ga", 0.6667, 0.8333, 0.2256], ["Ga", 0.5, 0.0, 0.2256], ["Ga", 0.6667, 0.3333, 0.2256], ["Ga", 0.8333, 0.6667, 0.2256], ["Ga", 0.8333, 0.1667, 0.2256], ["N", 0.1667, 0.6667, 0.2395], ["N", 0.3333, 1.0, 0.2395], ["N", 0.1667, 0.1667, 0.2395], ["N", 0.3333, 0.5, 0.2395], ["N", 0.5, 0.8333, 0.2395], ["N", 0.5, 0.3333, 0.2395], ["N", 0.6667, 0.6667, 0.2395], ["N", 0.8333, 1.0, 0.2395], ["N", 0.6667, 0.1667, 0.2395], ["N", 0.8333, 0.5, 0.2395], ["N", 0.0, 0.8333, 0.2395], ["N", 1.0, 0.3333, 0.2395], ["H", 0.3333, 1.0, 0.2617], ["H", 0.1667, 0.1667, 0.2617], ["H", 0.3333, 0.5, 0.2617], ["H", 0.5, 0.8333, 0.2617], ["H", 0.6667, 0.6667, 0.2617], ["H", 0.6667, 0.1667, 0.2617], ["H", 0.8333, 0.5, 0.2617], ["H", 0.0, 0.8333, 0.2617], ["H", 1.0, 0.3333, 0.2617], ["O", 0.9752, 0.5023, 0.9585], ["O", 0.7882, 0.2189, 0.8263], ["Ta", 0.0741, 0.2963, 0.8791], ["O", 0.7909, 0.1835, 0.74], ["N", 0.3452, 0.0423, 0.697], ["Ta", 0.4652, 0.9427, 0.696], ["Ta", 0.3525, 0.3266, 0.8306], ["O", 0.0962, 0.1798, 0.9152], ["O", 0.0216, 0.0112, 0.6506], ["O", 0.4651, 0.3778, 0.9166], ["Ta", 0.8136, 0.807, 0.9339], ["N", 0.1825, 0.1573, 0.6935], ["O", 0.6547, 0.3549, 0.7561], ["O", 0.9213, 0.4014, 0.7107], ["Ta", 0.0266, 0.1794, 0.6691], ["Ta", 0.9655, 0.3901, 0.8099], ["Al", 0.3622, 0.4674, 0.7701], ["Al", 0.6361, 0.4941, 0.6709], ["O", 0.166, 0.7193, 0.9089], ["O", 0.695, 0.8584, 0.6471], ["O", 0.1785, 0.541, 0.7242], ["O", 0.9087, 0.2504, 0.9078], ["O", 0.6811, 0.3698, 0.9593], ["O", 0.2242, 0.3593, 0.9593], ["O", 0.8367, 0.4601, 0.8037], ["O", 0.5022, 0.7094, 0.8151], ["Al", 0.5253, 0.5546, 0.8921], ["O", 0.1189, 0.3695, 0.6889], ["Ta", 0.0083, 0.6787, 0.9338], ["O", 0.5464, 0.5626, 0.7706], ["O", 0.4846, 0.9719, 0.7382], ["O", 0.3444, 0.1624, 0.6467], ["Ta", 0.7305, 0.3309, 0.7216], ["O", 0.308, 0.6066, 0.6499], ["Ta", 0.1664, 0.9689, 0.6766], ["N", 0.8377, 0.8641, 0.7172], ["O", 0.6724, 0.6235, 0.9152], ["O", 0.3896, 0.5569, 0.9119], ["O", 0.8956, 0.1834, 0.6453], ["O", 0.5364, 0.2135, 0.8568], ["O", 0.0524, 0.8338, 0.7025], ["Al", 0.3106, 0.6027, 0.8209], ["O", 0.3584, 0.6318, 0.7666], ["Ta", 0.2877, 0.6558, 0.8962], ["Al", 0.5002, 0.1814, 0.6683], ["Al", 0.5082, 0.833, 0.9482], ["O", 0.9547, 0.1263, 0.8624], ["O", 0.6842, 0.977, 0.8467], ["O", 0.1255, 0.7952, 0.9623], ["O", 0.309, 0.7659, 0.692], ["Ta", 0.8168, 0.3328, 0.931], ["O", 0.9628, 0.8079, 0.9138], ["O", 0.7745, 0.9529, 0.9114], ["O", 0.6707, 0.8823, 0.7641], ["Ta", 0.0099, 0.3163, 0.7307], ["O", 0.1454, 0.4724, 0.9016], ["O", 0.6466, 0.2235, 0.9134], ["O", 0.7305, 0.4702, 0.7003], ["O", 0.2442, 0.3011, 0.8671], ["Al", 0.6418, 0.4983, 0.9438], ["O", 0.9872, 0.218, 0.8059], ["N", 0.4946, 0.0396, 0.804], ["O", 0.524, 0.9986, 0.8768], ["O", 0.8014, 0.6455, 0.761], ["Ta", 0.1783, 0.5669, 0.6786], ["Ta", 0.3265, 0.2124, 0.7212], ["Al", 0.6006, 0.6616, 0.8388], ["Ta", 0.2877, 0.2143, 0.9239], ["O", 0.7158, 0.632, 0.818], ["O", 0.8484, 0.191, 0.9583], ["N", 0.8211, 0.6662, 0.9594], ["O", 0.3258, 0.1125, 0.7558], ["O", 0.6521, 0.8137, 0.9604], ["O", 0.5125, 0.5123, 0.9645], ["O", 0.0345, 0.9278, 0.7662], ["Ta", 0.7665, 0.9922, 0.7319], ["O", 0.4975, 0.4899, 0.8555], ["O", 0.8685, 0.5014, 0.9119], ["O", 0.3623, 0.6676, 0.9616], ["O", 0.5052, 0.9758, 0.9611], ["O", 0.4831, 0.4641, 0.6469], ["O", 0.1953, 0.3052, 0.6443], ["Ta", 0.0383, 0.0824, 0.7896], ["O", 0.4609, 0.3242, 0.6914], ["N", 0.6279, 0.9046, 0.701], ["O", 0.2925, 0.3407, 0.7427], ["O", 0.6091, 0.1767, 0.698], ["Al", 0.3415, 0.3123, 0.6617], ["O", 0.6074, 0.7334, 0.8729], ["Ta", 0.7085, 0.785, 0.6831], ["O", 0.5868, 0.6087, 0.6936], ["Al", 0.4978, 0.1326, 0.8919], ["O", 0.0459, 0.3982, 0.8479], ["O", 0.8872, 0.9627, 0.8113], ["O", 0.0392, 0.6713, 0.7452], ["Al", 0.9135, 0.112, 0.9308], ["O", 0.512, 0.3565, 0.8066], ["O", 0.1729, 0.8587, 0.6471], ["Al", 0.5444, 0.721, 0.7775], ["Ta", 0.5975, 0.1004, 0.8385], ["O", 0.0374, 0.5353, 0.6529], ["O", 0.3066, 0.1559, 0.9597], ["O", 0.9179, 0.137, 0.7026], ["Al", 0.6254, 0.8998, 0.8838], ["O", 0.3308, 0.1003, 0.9024], ["O", 0.7723, 0.6578, 0.6537], ["O", 0.2065, 0.1511, 0.8113], ["O", 0.3105, 0.66, 0.8569], ["Al", 0.3667, 0.5164, 0.9491], ["Ta", 0.3906, 0.9925, 0.77], ["Ta", 0.1596, 0.6152, 0.7609], ["O", 0.4993, 0.0201, 0.6535], ["Al", 0.8532, 0.0847, 0.8316], ["O", 0.6328, 0.3367, 0.65], ["Ta", 0.6879, 0.4976, 0.79], ["Ta", 0.9438, 0.7844, 0.74], ["N", 0.302, 0.435, 0.8089], ["O", 0.4761, 0.8113, 0.9107], ["O", 0.15, 0.5814, 0.8058], ["O", 0.2564, 0.8116, 0.7762], ["O", 0.9944, 0.1423, 0.7527], ["O", 0.9388, 0.9853, 0.9567], ["N", 0.0224, 0.4087, 0.7676]]}, "definitions": "The barrier for holes is the channel's valence edge less the insulator's, and that for electrons is the insulator's conduction edge less the channel's. By our own rule, the glass's valence edge passes over one filled level for every 20 anions, which in oxides usually puts it 0.2 to 0.7 eV under the highest, and with nitrogen can put it further. Its conduction edge passes over up to as many empty levels that are spread over fewer than ten atoms.", "run_times": ["r²SCAN and HSE06 on the channel's crystal (4 atoms): 11 s on 16 vCPUs (Intel Xeon).", "melt, quench and vibrations of the glass with PET-MAD, 6 runs (105 atoms): 2,579 to 3,092 s each on 4 vCPUs (AMD EPYC).", "r²SCAN relaxation of the glass in the DFT code, 6 runs (105 atoms): 155 to 717 s each on 16 vCPUs (AMD EPYC, Intel Xeon).", "levels of the glass in the DFT code, once with HSE06 and twice with dielectric-dependent PBE0, 6 runs (105 atoms): 257 to 639 s each on 16 vCPUs (AMD EPYC, Intel Xeon).", "melt and quench of the insulator on the channel with PET-MAD, 10 runs (291 atoms): 627 to 2,263 s each on 16 vCPUs (AMD EPYC, Intel Xeon).", "r²SCAN relaxation of the stack in the DFT code, 10 runs (381 atoms): 380 to 1,365 s each on 16 vCPUs (AMD EPYC, Intel Xeon)."]}